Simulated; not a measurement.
{"formula": "Pb2CrO5", "space_group": "C2/m", "property": "electronic permittivity and Born charges", "method": {"name": "HSE06 perturbation theory, with the ions held, on the structure from r²SCAN", "program": "dft", "known_error": "In our tests of HSE06 on 19 crystals without moments, the electronic permittivity was typically 2% from the measured one, and at worst 35% too low."}, "notes": ["The indices and the reflectance, at normal incidence, hold well below the gap and above the vibrations, and the polarisability is by Clausius and Mossotti's relation. A single permittivity is a mean over directions, and the single index and the reflectance follow from the mean electronic permittivity. The principal indices are listed lowest first, and the birefringence is their spread.", "Tensors have x along a and y in the plane of a and b, and a Born tensor is that of the atom at its site's listed position, with a row for each direction of the field. An element's sites are numbered in the structure's order.", "The structure's stability wasn't tested in HSE06.", "The values leave out spin–orbit coupling.", "The remaining notes are on the crystal's structure and ground state.", "The gap in r²SCAN is typically 20 to 30% too narrow, by our tests."], "structure": {"cell": {"a": 13.994, "b": 5.705, "c": 7.16, "beta": 114.59}, "sites": [["Pb", "4i", 0.0197, 0, 0.2656], ["Pb", "4i", 0.3576, 0, 0.8897], ["Cr", "4i", 0.3298, 0, 0.3394], ["O", "4g", 0, 0.2478, 0], ["O", "4i", 0.2044, 0, 0.2944], ["O", "4i", 0.403, 0, 0.5897], ["O", "8j", 0.1458, 0.2681, 0.7692]], "relaxed_in": "r²SCAN", "starting_structure": "a measured one from the Crystallography Open Database"}, "values": {"electronic_permittivity": 4.62, "refractive_index": 2.15, "principal_refractive_indices": [2.093, 2.112, 2.238], "birefringence": 0.145, "reflectance_below_the_gap": 0.133, "electronic_polarisability_Å3_per_formula_unit": 17.0, "electronic_permittivity_tensor": [[4.64, 0, -0.25], [0, 4.38, 0], [-0.25, 0, 4.83]], "born_charges_e": [{"site": "Pb1", "mean": 3.48, "tensor": [[3.53, 0, -0.35], [0, 3.6, 0], [-0.62, 0, 3.3]]}, {"site": "Pb2", "mean": 3.18, "tensor": [[3.44, 0, -0.04], [0, 2.84, 0], [-0.24, 0, 3.26]]}, {"site": "Cr", "mean": 3.54, "tensor": [[3.59, 0, -0.58], [0, 2.95, 0], [0.57, 0, 4.08]]}, {"site": "O1", "mean": -2.81, "tensor": [[-2.29, 0, -0.07], [0, -3.17, 0], [-0.15, 0, -2.97]]}, {"site": "O2", "mean": -1.88, "tensor": [[-4.2, 0, -0.54], [0, -0.77, 0], [-0.79, 0, -0.67]]}, {"site": "O3", "mean": -2.01, "tensor": [[-0.78, 0, 0.15], [0, -0.84, 0], [0.04, 0, -4.41]]}, {"site": "O4", "mean": -1.75, "tensor": [[-1.64, -1.22, 0.71], [-1.04, -2.31, 0.71], [0.6, 0.88, -1.29]]}]}, "measured": ["Measured: refractive index 2.38 (phoenicochroite, single crystal, at 589 nm, middle principal value)."], "ground_state": {"method": "r²SCAN", "program": "dft", "energy_above_hull_meV_per_atom": 0, "magnetic_order": "none"}, "run_times": {"this_property": ["HSE06 single point (16 atoms, 16 k-points): 15 s on 16 vCPUs (AMD EPYC).", "HSE06 DFPT permittivity and Born charges with their ground state (16 atoms, 16 k-points, further k-points of its own for the field's response): 69 s on 16 vCPUs (AMD EPYC).", "Together these used 22 vCPU-minutes."]}}